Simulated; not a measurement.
{"title": "Surface group's replacement, on hydroxylated bixbyite In₂O₃(111), with 3.4 bridging OH per nm²: MeOH replaces a surface OH with OMe, releasing H₂O", "sort": "surface group's replacement", "process": "Steps of this sort occur in a surface's treatment before or during atomic layer deposition. These molecules and this surface are one of many combinations that were calculated for comparison, and need not be a working process.", "equation": "OH* + MeOH → OMe* + H₂O", "notation": "A star marks what is bound to the surface.", "surface": "hydroxylated bixbyite In₂O₃(111), with 3.4 bridging OH per nm²", "molecules": ["MeOH, methanol", "H₂O, water"], "series": [{"series": "on several surfaces: MeOH replaces a surface OH with OMe, releasing H₂O", "what_changes": "the surface", "here": "hydroxylated bixbyite In₂O₃(111), with 3.4 bridging OH per nm²"}, {"series": "on hydroxylated bixbyite In₂O₃(111), with 3.4 bridging OH per nm²: HY replaces a surface OH with Y, releasing H₂O", "what_changes": "the molecule HY", "here": "MeOH"}], "method": {"slab": "The slab was cut from the bulk crystal, with 3 trilayers, of which the lowest is held. Water was split on it, at places that were sought with the learned potential PET-MAD and ranked in r²SCAN+rVV10. Its back has the same ending, which is held too. The cell has r²SCAN+rVV10's own lattice constants. For this record DFT relaxed all but the 49 held atoms of the slab's 138 (In₄₈H₁₂O₇₈), in a periodic cell of 14.32 by 14.32 Å at 120° (1.78 nm²) that is 25 Å high.", "dft": "Plane-wave PAW DFT in our DFT code, with a cutoff of 540 eV (around which the plane waves fade out), the Γ point alone, Gaussian smearing of 0.01 eV and a dipole correction. Each gas is one molecule in a box, at the same cutoff. Structures were converged on r²SCAN+rVV10's own forces, to 0.03 eV/Å unless a doubt says otherwise, by our optimiser, in which a learned potential only chooses the next point. Each energy is then a single point with a search for lower electronic states, magnetic ones included. The values in HSE06-D3(BJ), rev-vdW-DF2, RPBE and ωB97M-V are such single points on r²SCAN+rVV10's structures, and not those methods' own minima or saddles. RPBE has no dispersion term, so can put a state that dispersion binds, as it does a large adsorbed molecule, far too high.", "search": "Paths were searched with the potential PET-MAD (PET-MAD-S 1.6, learned from r²SCAN without spin), with D3(BJ) added. From 4 choices of reacting atoms it relaxed 209 poses with the bonds half made, tried to climb from 28 of them to saddles, and drove the bonds from 20 other starts, and found 13 paths, repeats included. The choices were of these sorts: in place of an OH bonded to two In, with the molecule's hydrogen going straight to the OH; in place of an OH bonded to two In, with the molecule's proton passed on by an OH bonded to three In. A second learned potential made 147 further searches for saddles and relaxed 200 poses of the adsorbed gas. 6 of the lowest paths were then tried in DFT. The record gives one that runs downhill from the gas if there is one, and otherwise the lowest, preferring those without side reactions. Each saddle has a negative curvature in DFT, and was followed down on both sides. A lower path, or another reaction altogether, may exist. Any barrier between the gas and the path's start wasn't searched for in DFT.", "zero_point_terms": "They are harmonic, from the vibrations of 20 atoms at and around the reacting bonds, with all the others held. Each is for r²SCAN+rVV10's own states, and needn't suit a method whose value is between others.", "warnings": "The optimiser's points go through the program's interface for dynamics, which can warn of a trajectory's energy whenever the search jumps to an unrelated structure. A real change of electronic state at a given structure shows against its single point, and is then listed as a doubt."}, "known_errors": ["This sort of step hasn't been checked against measurements. Where 17 of our saddles' energies from the gas were set against experiments, mostly for small molecules on silicon and metals, r²SCAN+rVV10 was off by 0.38 eV on average (70% of their mean size), and too low in 16. On the same structures the error was 0.30 eV (55%) in rev-vdW-DF2, 0.28 eV (51%) in RPBE.", "In 97 random steps of this kind, searched with one potential, a second search with twice the tries found a path more than 0.1 eV lower, or one with no barrier, in 16, where barriers averaged 0.9 eV. Three slower ones hadn't ended, and neither search can find a mechanism that wasn't among its routes.", "On our structures, mostly of non-metals, VASP's single points repeated 133 of r²SCAN+rVV10's barriers to 0.008 eV on average (1% of their mean size), and 159 reaction energies to 0.012 eV (1%). A finer k-mesh moved such values by under 0.01 eV on average (under 1%), and by 0.17 eV at most.", "Energies are electronic ones, extrapolated to no smearing, with no zero-point, thermal or entropy terms and no spin–orbit coupling. They hold for this slab and coverage, and the slab's size wasn't varied for this case."], "doubts": ["Some of these results are doubtful; see the notes after them."], "reacting_bonds": {"site_and_mechanism": "in place of an OH bonded to two In, with the molecule's hydrogen going straight to the OH", "bonds_to_form": ["H144–O130", "In109–O140"], "bonds_to_break": ["O140–H144"], "bonds_free_to_break_or_stay": ["In109–O130", "In115–O130"]}, "outcome": "Two saddles were found on the path. The path's largest rise is from the path's start to the products apart.", "values": [{"quantity": "barrier", "definition": "The energy of saddle 2 less that of the path's start. It's the path's largest rise from a minimum to a later saddle.", "eV": {"r²SCAN+rVV10": 0.48, "HSE06-D3(BJ)": 0.48, "rev-vdW-DF2": 0.5, "RPBE": 0.6, "ωB97M-V": 0.49}, "agreement": "The slab's 4 methods with dispersion span 0.02 eV, or 4% of r²SCAN+rVV10's value.", "zero_point_term_to_add_eV": {"r²SCAN+rVV10": -0.01}}, {"quantity": "saddle's energy from the gas", "definition": "The energy of saddle 2 less that of the reactants apart. It's negative where the saddle lies below the gas's level.", "eV": {"r²SCAN+rVV10": -0.73, "HSE06-D3(BJ)": -0.66, "rev-vdW-DF2": -0.53, "RPBE": 0.16, "ωB97M-V": -0.65}, "agreement": "The slab's 4 methods with dispersion agree on the sign, and span 0.20 eV, or 27% of r²SCAN+rVV10's value. RPBE, without dispersion, has the opposite sign to r²SCAN+rVV10.", "zero_point_term_to_add_eV": {"r²SCAN+rVV10": 0.06}}, {"quantity": "reverse barrier, out of an earlier well", "definition": "The energy of saddle 1 less that of intermediate 1. It's the largest such rise on the way back from the path's end. In rev-vdW-DF2 and RPBE, another of the path's saddles or minima gives a larger value, which is the one given. Intermediate 1 comes before the step's own change is complete, and from the path's end back to it the largest rise is only 0.14 eV in r²SCAN+rVV10.", "eV": {"r²SCAN+rVV10": 0.27, "HSE06-D3(BJ)": 0.31, "rev-vdW-DF2": 0.25, "RPBE": 0.4, "ωB97M-V": 0.29}, "agreement": "The slab's 4 methods with dispersion span 0.06 eV, or 22% of r²SCAN+rVV10's value.", "zero_point_term_to_add_eV": {"r²SCAN+rVV10": -0.01}}, {"quantity": "largest rise", "definition": "Each method's own largest rise from one state to a later one, between the reactants and the products, among the states that it calculated. In r²SCAN+rVV10 it's from the path's start to the products apart.", "eV": {"r²SCAN+rVV10": 1.16, "HSE06-D3(BJ)": 1.07, "rev-vdW-DF2": 1.01, "RPBE": 0.61, "ωB97M-V": 1.09}, "agreement": "The slab's 4 methods with dispersion span 0.15 eV, or 13% of r²SCAN+rVV10's value.", "zero_point_term_to_add_eV": {"r²SCAN+rVV10": -0.12}}, {"quantity": "adsorption energy", "definition": "The energy of the path's start less that of the reactants apart. It's negative where the gas binds, before it reacts. Only places near the reacting sites were searched.", "eV": {"r²SCAN+rVV10": -1.21, "HSE06-D3(BJ)": -1.15, "rev-vdW-DF2": -1.04, "RPBE": -0.43, "ωB97M-V": -1.14}, "agreement": "The slab's 4 methods with dispersion agree on the sign, and span 0.17 eV, or 14% of r²SCAN+rVV10's value. RPBE, without dispersion, has the same sign as r²SCAN+rVV10.", "zero_point_term_to_add_eV": {"r²SCAN+rVV10": 0.07}}, {"quantity": "reaction energy", "definition": "The energy of the products apart less that of the reactants apart. It's negative where the step releases energy. The surface after was relaxed from this path's end, and may not be in its lowest form.", "eV": {"r²SCAN+rVV10": -0.05, "HSE06-D3(BJ)": -0.07, "rev-vdW-DF2": -0.02, "RPBE": 0.18, "ωB97M-V": -0.06}, "agreement": "The slab's 4 methods with dispersion agree on the sign, and span 0.05 eV. RPBE, without dispersion, has the opposite sign to r²SCAN+rVV10.", "zero_point_term_to_add_eV": {"r²SCAN+rVV10": -0.06}}, {"quantity": "reaction energy before anything leaves", "definition": "The energy of the path's end less that of the reactants apart.", "eV": {"r²SCAN+rVV10": -0.87, "HSE06-D3(BJ)": -0.84, "rev-vdW-DF2": -0.78, "RPBE": -0.24, "ωB97M-V": -0.81}, "agreement": "The slab's 4 methods with dispersion agree on the sign, and span 0.09 eV, or 10% of r²SCAN+rVV10's value. RPBE, without dispersion, has the same sign as r²SCAN+rVV10.", "zero_point_term_to_add_eV": {"r²SCAN+rVV10": 0.03}}, {"quantity": "desorption energy of what leaves", "definition": "The energy of the products apart less that of the path's end. It includes the surface's relaxation afterwards, and no barrier to it was searched for.", "eV": {"r²SCAN+rVV10": 0.82, "HSE06-D3(BJ)": 0.77, "rev-vdW-DF2": 0.76, "RPBE": 0.42, "ωB97M-V": 0.75}, "agreement": "The slab's 4 methods with dispersion agree on the sign, and span 0.07 eV, or 9% of r²SCAN+rVV10's value. RPBE, without dispersion, has the same sign as r²SCAN+rVV10.", "zero_point_term_to_add_eV": {"r²SCAN+rVV10": -0.09}}], "rate_constants": {"about": "log₁₀ of rates in s⁻¹ over one saddle at one site, by harmonic transition-state theory. Each takes its method's energies, and r²SCAN+rVV10's quantum vibrations of the atoms that the zero-point terms cover, with those under 50 cm⁻¹ raised to that. The spread is that of the methods with dispersion. It isn't the whole error, since tunnelling, other paths, anharmonic motion and the other atoms' entropy are left out. None is given where a barrier is too low for the theory, or from a molecule that the method binds by under 3kT. They haven't been checked against measurements, and aren't rates of growth or etching.", "tables": [{"of": "From the gas over saddle 2. It's for a free site and an ideal gas at 1 Torr, and holds while adsorbed molecules mostly desorb again. None is given where they would mostly fill the site. The products lie above this saddle, so the whole step can be far slower.", "rates": [{"celsius": 400, "log10_per_second": {"r²SCAN+rVV10": null, "HSE06-D3(BJ)": null, "rev-vdW-DF2": 4.6, "RPBE": -0.7, "ωB97M-V": null}}]}, {"of": "From the path's start over saddle 2. The molecule can desorb instead, so this doesn't rank gases by how readily they react. The products lie above this saddle, so the whole step can be far slower.", "rates": [{"celsius": 100, "log10_per_second": {"r²SCAN+rVV10": 6.3, "HSE06-D3(BJ)": 6.3, "rev-vdW-DF2": 6.0, "RPBE": 4.7, "ωB97M-V": 6.1}, "spread_in_decades": 0.3}, {"celsius": 200, "log10_per_second": {"r²SCAN+rVV10": 7.6, "HSE06-D3(BJ)": 7.6, "rev-vdW-DF2": 7.4, "RPBE": 6.4, "ωB97M-V": 7.5}, "spread_in_decades": 0.2}, {"celsius": 300, "log10_per_second": {"r²SCAN+rVV10": 8.5, "HSE06-D3(BJ)": 8.5, "rev-vdW-DF2": 8.3, "RPBE": 7.5, "ωB97M-V": 8.4}, "spread_in_decades": 0.2}, {"celsius": 400, "log10_per_second": {"r²SCAN+rVV10": 9.2, "HSE06-D3(BJ)": 9.2, "rev-vdW-DF2": 9.0, "RPBE": 8.3, "ωB97M-V": 9.1}, "spread_in_decades": 0.2}]}, {"of": "Backwards from intermediate 1 over saddle 1. In rev-vdW-DF2 and RPBE another saddle or minimum gives a larger rise, so there the step is probably slower.", "rates": [{"celsius": 100, "log10_per_second": {"r²SCAN+rVV10": 9.1, "HSE06-D3(BJ)": 8.6, "rev-vdW-DF2": 9.9, "RPBE": 10.0, "ωB97M-V": 8.8}, "spread_in_decades": 1.3}, {"celsius": 200, "log10_per_second": {"r²SCAN+rVV10": 9.8, "HSE06-D3(BJ)": 9.5, "rev-vdW-DF2": 10.5, "RPBE": 10.6, "ωB97M-V": 9.7}, "spread_in_decades": 1.0}, {"celsius": 300, "log10_per_second": {"r²SCAN+rVV10": 10.4, "HSE06-D3(BJ)": 10.0, "rev-vdW-DF2": 10.9, "RPBE": 11.0, "ωB97M-V": 10.2}, "spread_in_decades": 0.9}, {"celsius": 400, "log10_per_second": {"r²SCAN+rVV10": 10.7, "HSE06-D3(BJ)": 10.4, "rev-vdW-DF2": 11.2, "RPBE": 11.3, "ωB97M-V": 10.6}, "spread_in_decades": 0.8}]}]}, "notes": ["A separate search over sites and conformers found no product of this equation alone that lies more than 0.05 eV below this path's."], "states": {"about": "All of these are r²SCAN+rVV10's, unless a key names another method. An atom's number is its place in the cell, and a bonded neighbour is any atom within about 1.3 times the sum of the covalent radii, which at a saddle can be a mere contact. Energies count from the surface before the step, with any arriving gas far away. An imaginary wavenumber is from DFT's curvature along a direction that the optimiser's model gave, so its size is a lower limit. Stiff vibrations are the harmonic ones above 1300 cm⁻¹, of the atoms around the reacting bonds alone. A slab's gap and edges are those of the whole thin slab at its k-points, surface states and underside included, so they aren't the material's own. Where a molecule has no bound empty level, its LUMO is a state of its box. The dipole is the whole cell's, and is positive where its positive end is on top.", "in_order": [{"state": "the surface before the step", "is": "a minimum", "lengths_Å": {"In109–O130": 2.29, "In115–O130": 2.25}, "stiff_vibrations_per_cm": [3814, 3832], "bonded_neighbours_Å": {"In109": "O118 2.16, O95 2.17, O122 2.21, O84 2.24, O99 2.27, O130 2.29", "In115": "O95 2.09, O96 2.15, O124 2.17, O130 2.25, O92 2.28, O128 2.31", "O130": "H138 0.96, In115 2.25, In109 2.29"}, "bader_charges_e": {"In109": 1.97, "In115": 1.97, "O130": -1.25}, "gap_eV": {"r²SCAN+rVV10": 1.77, "HSE06-D3(BJ)": 2.74}, "band_edges_from_the_vacuum_eV": {"r²SCAN+rVV10": {"highest_filled": -5.76, "lowest_empty": -4.0}, "HSE06-D3(BJ)": {"highest_filled": -6.43, "lowest_empty": -3.69}}, "dipole_e_Å": 0.02}, {"state": "the arriving gas", "is": "a molecule of CH₄O", "lengths_Å": {"O140–H144": 0.96}, "stiff_vibrations_per_cm": [1376, 1474, 1495, 1508, 2990, 3036, 3114, 3831], "bonded_neighbours_Å": {"O140": "H144 0.96, C139 1.42", "H144": "O140 0.96"}, "bader_charges_e": {"O140": -1.11, "H144": 0.56}, "homo_lumo_gap_eV": {"r²SCAN+rVV10": 6.43, "HSE06-D3(BJ)": 7.07}}, {"state": "the path's start", "is": "a minimum", "energy_eV": -1.21, "lengths_Å": {"H144–O130": 1.55, "In109–O140": 3.8, "O140–H144": 1.02, "In109–O130": 2.39, "In115–O130": 2.34}, "bonded_neighbours_Å": {"In109": "O118 2.15, O95 2.16, O122 2.19, O84 2.21, O99 2.24, O130 2.39", "In115": "O95 2.08, O96 2.14, O124 2.17, O92 2.26, O128 2.31, O130 2.34", "O130": "H138 0.96, In115 2.34, In109 2.39", "O140": "H144 1.02, C139 1.43, In104 2.26", "H144": "O140 1.02"}, "bader_charges_e": {"In109": 1.96, "In115": 1.96, "O130": -1.25, "O140": -1.21, "H144": 0.64, "sum over the atoms from the gas": 0.01}, "gap_eV": {"r²SCAN+rVV10": 1.78, "HSE06-D3(BJ)": 2.75}, "dipole_e_Å": 0.17, "other_bonds_since_the_reactants": "In104–O140 formed"}, {"state": "saddle 1", "is": "a saddle", "energy_eV": -0.81, "lengths_Å": {"H144–O130": 1.42, "In109–O140": 2.7, "O140–H144": 1.05, "In109–O130": 4.04, "In115–O130": 2.14}, "angles_deg": {"O140–H144–O130": 168, "In109–O130–H144": 44, "In115–O130–H144": 98, "H144–O140–In109": 107, "O130–In109–O140": 36}, "imaginary_wavenumber_per_cm": 89, "bonded_neighbours_Å": {"In109": "O118 2.11, O95 2.12, O84 2.17, O122 2.21, O99 2.28", "In115": "O95 2.12, O130 2.14, O96 2.15, O92 2.18, O124 2.19, O128 2.43", "O130": "H138 0.96, In115 2.14", "O140": "H144 1.05, C139 1.43, In104 2.59", "H144": "O140 1.05"}, "bader_charges_e": {"In109": 1.93, "In115": 1.95, "O130": -1.24, "O140": -1.22, "H144": 0.65}, "gap_eV": {"r²SCAN+rVV10": 1.77, "HSE06-D3(BJ)": 2.74}, "dipole_e_Å": -0.03, "other_bonds_since_the_reactants": "In104–O140 formed"}, {"state": "intermediate 1", "is": "a minimum", "energy_eV": -1.09, "lengths_Å": {"H144–O130": 1.41, "In109–O140": 2.2, "O140–H144": 1.06, "In109–O130": 3.88, "In115–O130": 2.14}, "bonded_neighbours_Å": {"In109": "O118 2.12, O95 2.15, O122 2.19, O84 2.20, O140 2.20, O99 2.34", "In115": "O95 2.11, O130 2.14, O96 2.16, O92 2.20, O124 2.20, O128 2.39", "O130": "H138 0.96, In115 2.14", "O140": "H144 1.06, C139 1.42, In109 2.20", "H144": "O140 1.06"}, "bader_charges_e": {"In109": 1.98, "In115": 1.95, "O130": -1.23, "O140": -1.22, "H144": 0.65}, "gap_eV": {"r²SCAN+rVV10": 1.79, "HSE06-D3(BJ)": 2.77}, "dipole_e_Å": -0.11}, {"state": "saddle 2", "is": "a saddle", "energy_eV": -0.73, "lengths_Å": {"H144–O130": 0.98, "In109–O140": 2.19, "O140–H144": 1.79, "In109–O130": 4.53, "In115–O130": 2.49}, "angles_deg": {"O140–H144–O130": 143, "In109–O130–H144": 32, "In115–O130–H144": 82, "H144–O140–In109": 139, "O130–In109–O140": 23}, "imaginary_wavenumber_per_cm": 68, "bonded_neighbours_Å": {"In109": "O118 2.15, O95 2.19, O140 2.19, O122 2.21, O84 2.23, O99 2.32", "In115": "O95 2.08, O96 2.15, O124 2.25, O92 2.25, O128 2.32, O130 2.49, O140 2.56", "O130": "H144 0.98, H138 0.99, In115 2.49", "O140": "C139 1.41, In109 2.19, In115 2.56", "H144": "O130 0.98"}, "bader_charges_e": {"In109": 1.97, "In115": 1.97, "O130": -1.24, "O140": -1.22, "H144": 0.62}, "gap_eV": {"r²SCAN+rVV10": 1.79, "HSE06-D3(BJ)": 2.77}, "dipole_e_Å": -0.19}, {"state": "the path's end", "is": "a minimum", "energy_eV": -0.87, "lengths_Å": {"H144–O130": 0.96, "In109–O140": 2.27, "O140–H144": 4.42, "In109–O130": 5.93, "In115–O130": 3.43}, "bonded_neighbours_Å": {"In109": "O118 2.16, O95 2.18, O122 2.20, O84 2.24, O140 2.27, O99 2.28", "In115": "O95 2.08, O96 2.15, O124 2.21, O140 2.23, O92 2.26, O128 2.28", "O130": "H144 0.96, H138 1.00", "O140": "C139 1.41, In115 2.23, In109 2.27", "H144": "O130 0.96"}, "bader_charges_e": {"In109": 1.97, "In115": 1.97, "O130": -1.23, "O140": -1.22, "H144": 0.57}, "gap_eV": {"r²SCAN+rVV10": 1.78, "HSE06-D3(BJ)": 2.75}, "dipole_e_Å": -0.04, "other_bonds_since_the_reactants": "In115–O140 formed"}, {"state": "the surface after the step", "is": "a minimum", "lengths_Å": {"In109–O140": 2.27}, "stiff_vibrations_per_cm": [1471, 1484, 1504, 2900, 2972, 3000, 3810], "bonded_neighbours_Å": {"In109": "O118 2.16, O95 2.17, O122 2.20, O84 2.24, O140 2.27, O99 2.29", "In115": "O95 2.08, O96 2.16, O124 2.17, O140 2.23, O92 2.28, O128 2.31", "O140": "C139 1.41, In115 2.23, In109 2.27"}, "bader_charges_e": {"In109": 1.97, "In115": 1.97, "O140": -1.22}, "gap_eV": {"r²SCAN+rVV10": 1.75, "HSE06-D3(BJ)": 2.74}, "band_edges_from_the_vacuum_eV": {"r²SCAN+rVV10": {"highest_filled": -5.83, "lowest_empty": -4.07}, "HSE06-D3(BJ)": {"highest_filled": -6.52, "lowest_empty": -3.77}}, "dipole_e_Å": -0.06, "other_bonds_since_the_reactants": "In115–O140 formed"}, {"state": "the leaving gas", "is": "a molecule of H₂O", "lengths_Å": {"H144–O130": 0.96}, "stiff_vibrations_per_cm": [1642, 3809, 3913], "bonded_neighbours_Å": {"O130": "H144 0.96, H138 0.96", "H144": "O130 0.96"}, "bader_charges_e": {"O130": -1.13, "H144": 0.57}, "homo_lumo_gap_eV": {"r²SCAN+rVV10": 7.22, "HSE06-D3(BJ)": 7.97}}]}, "structures": {"about": "Positions in Å of the reacting groups and the atoms that hold them, with the vacuum along +z. The slab is periodic in its plane, so two bonded atoms may be printed a cell apart. The minima and saddles are r²SCAN+rVV10's.", "the path's start": "O84 6.87 0.07 12.10; O92 12.65 0.94 13.31; O95 9.13 0.83 13.47; O96 10.76 -1.76 13.54; O99 7.53 -2.14 13.74; In104 9.25 -3.36 14.03; In109 7.29 0.03 14.27; In115 10.85 0.18 14.44; O118 5.37 -0.78 14.78; O122 7.06 2.12 14.90; O124 10.89 2.26 15.04; O128 12.63 -0.92 15.42; O130 9.06 -0.39 15.83; H138 8.97 0.19 16.60; C139 9.58 -3.42 17.25; O140 8.78 -2.90 16.19; H141 10.62 -3.12 17.15; H142 9.18 -3.08 18.21; H143 9.53 -4.51 17.20; H144 8.85 -1.88 16.17", "saddle 1": "O84 6.87 0.07 12.11; O92 12.72 0.97 13.29; O95 9.08 0.72 13.65; O96 10.77 -1.71 13.51; O99 7.44 -2.20 13.66; In104 9.24 -3.23 14.02; In109 7.19 -0.02 14.25; In115 11.00 0.23 14.41; O118 5.33 -0.83 14.81; O122 7.02 2.09 14.90; O124 10.91 2.35 14.92; O128 12.83 -1.07 15.33; O130 10.56 -0.18 16.47; H138 10.36 0.67 16.88; C139 7.93 -2.17 17.02; O140 8.62 -1.58 15.92; H141 8.42 -3.09 17.35; H142 7.87 -1.47 17.86; H143 6.91 -2.40 16.70; H144 9.43 -1.01 16.28", "saddle 2": "O84 6.89 0.06 12.15; O92 12.64 0.95 13.32; O95 9.15 0.84 13.54; O96 10.75 -1.74 13.51; O99 7.52 -2.22 13.78; In104 9.26 -3.34 13.93; In109 7.29 0.02 14.34; In115 10.88 0.17 14.48; O118 5.36 -0.81 14.78; O122 7.03 2.15 14.87; O124 10.89 2.35 15.01; O128 12.68 -1.01 15.34; O130 10.97 0.59 16.93; H138 10.98 1.51 16.59; C139 8.67 -1.63 16.64; O140 8.81 -0.49 15.83; H141 9.46 -2.38 16.43; H142 8.75 -1.39 17.71; H143 7.70 -2.13 16.49; H144 10.02 0.34 16.86", "the path's end": "O84 6.88 0.05 12.14; O92 12.62 0.94 13.28; O95 9.14 0.88 13.47; O96 10.76 -1.76 13.49; O99 7.54 -2.20 13.83; In104 9.27 -3.35 13.94; In109 7.33 0.02 14.33; In115 10.84 0.16 14.44; O118 5.38 -0.79 14.77; O122 7.04 2.13 14.88; O124 10.91 2.28 15.08; O128 12.60 -0.92 15.39; O130 12.27 1.56 17.23; H138 11.65 1.93 16.54; C139 9.11 -1.29 16.77; O140 9.08 -0.36 15.72; H141 9.46 -2.29 16.45; H142 9.78 -0.96 17.57; H143 8.11 -1.42 17.21; H144 12.02 1.98 18.06"}, "notes_on_the_results": {"doubts": ["In the path's start, from which the barrier counts, the gas is bonded to In104 and not to the reacting site. It binds there by 1.21 eV in r²SCAN+rVV10, so much of that value may be its release, and not the reaction's own barrier."]}, "run_times": ["search for the step's paths with the learned potential PET-MAD and D3(BJ) (144 atoms): 6,075 s on 16 vCPUs (Intel Xeon).", "first guesses at the step's saddles with the learned potential PET-MAD and D3(BJ) (144 atoms): 418 s on 16 vCPUs (Intel Xeon).", "searches for saddles and their ends with a learned potential, and not DFT, 3 runs (144 atoms): 22 to 823 s each on one shared H100.", "turning groups about their bonds, with no energies: 2 s on 4 vCPUs (AMD EPYC).", "relaxations with a learned potential, and not DFT, 2 runs (141 to 144 atoms): 35 to 40 s each on one shared H100.", "checks of the proposed structures with the learned potential PET-MAD and D3(BJ), 2 runs (144 atoms): 46 to 266 s each on 8 vCPUs (AMD EPYC).", "r²SCAN+rVV10 relaxation in our DFT code, with the learned potential PET-MAD choosing the steps, 11 runs (138 to 144 atoms): 49 to 361 s each on 16 vCPUs (AMD EPYC, Intel Xeon).", "r²SCAN+rVV10 single point in our DFT code, with a search for lower electronic states, 16 runs (138 to 144 atoms): 71 to 218 s each on 16 vCPUs (AMD EPYC, AMD EPYC 9755, Intel Xeon).", "r²SCAN+rVV10 relaxation of a molecule in our DFT code, with the learned potential PET-MAD choosing the steps, 2 runs (3 to 6 atoms): 16 to 22 s each on 8 vCPUs (AMD EPYC, Intel Xeon).", "r²SCAN+rVV10 single point of a molecule in our DFT code, with a search for lower electronic states, 2 runs (3 to 6 atoms): 18 to 30 s each on 8 vCPUs (AMD EPYC, Intel Xeon).", "r²SCAN+rVV10 search for saddles and their ends in our DFT code, with the learned potential PET-MAD choosing the steps (144 atoms): 5,538 s on 16 vCPUs (Intel Xeon).", "search for the lowest product with the learned potential PET-MAD and D3(BJ) (144 atoms): 388 s on 16 vCPUs (AMD EPYC).", "rev-vdW-DF2 single point of a molecule in our DFT code, with a search for lower electronic states, 2 runs (3 to 6 atoms): 13 to 27 s each on 8 vCPUs (AMD EPYC, Intel Xeon).", "RPBE single point of a molecule in our DFT code, with a search for lower electronic states, 2 runs (3 to 6 atoms): 7 to 16 s each on 8 vCPUs (AMD EPYC, Intel Xeon).", "HSE06-D3(BJ) single point of a molecule in our DFT code, with a search for lower electronic states, 2 runs (3 to 6 atoms): 14 to 27 s each on 8 vCPUs (AMD EPYC, Intel Xeon).", "ωB97M-V single point of a molecule in our DFT code, with a search for lower electronic states, 2 runs (3 to 6 atoms): 74 to 165 s each on 8 vCPUs (Intel Xeon).", "rev-vdW-DF2 single point in our DFT code, with a search for lower electronic states, 2 runs (138 to 144 atoms): 72 to 287 s each on 16 vCPUs (AMD EPYC, Intel Xeon).", "RPBE single point in our DFT code, with a search for lower electronic states, 2 runs (138 to 144 atoms): 46 to 68 s each on 16 vCPUs (Intel Xeon).", "HSE06-D3(BJ) single point in our DFT code, with a search for lower electronic states, 2 runs (138 to 144 atoms): 18 to 22 s each on one H100.", "ωB97M-V single point in our DFT code, with a search for lower electronic states, 2 runs (138 to 144 atoms): 39 to 41 s each on one H100.", "rev-vdW-DF2 single points on 5 structures in our DFT code, with a search for lower electronic states (144 atoms): 405 s on 16 vCPUs (AMD EPYC).", "RPBE single points on 5 structures in our DFT code, with a search for lower electronic states (144 atoms): 380 s on 16 vCPUs (Intel Xeon).", "HSE06-D3(BJ) single points on 5 structures in our DFT code, with a search for lower electronic states (144 atoms): 93 s on one H100.", "ωB97M-V single points on 5 structures in our DFT code, with a search for lower electronic states (144 atoms): 207 s on one H100.", "r²SCAN+rVV10 force constants by finite differences in our DFT code, 7 runs (138 to 144 atoms): 1,494 to 2,579 s each on 16 vCPUs (Intel Xeon).", "r²SCAN+rVV10 force constants by finite differences in our DFT code, 2 runs (3 to 6 atoms): 34 to 66 s each on 8 vCPUs (AMD EPYC)."]}